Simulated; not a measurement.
{"formula": "RhSe", "space_group": "Cmcm", "property": "band gap", "method": {"name": "HSE06, without phonons or spin–orbit coupling", "program": "dft", "known_error": "In our tests HSE06 closed several narrow gaps, of up to 0.3 eV, and an optical one of 0.75 eV. A zero can also be false where the real crystal has a lower symmetry."}, "notes": ["The calculation keeps the crystal's symmetry, so it could miss a gap that needs orbitals or charges to order, or atoms to pair."], "caution": "The crystal's structure or ground state is in some doubt; see the notes after the results.", "values": {"band_gap_eV": 0.0}, "structure": {"cell": {"a": 3.906, "b": 11.295, "c": 3.847}, "sites": [["Rh", "4c", 0, 0.246, 0.25], ["Se", "4c", 0, 0.6185, 0.25]], "relaxed_in": "r²SCAN+rVV10", "starting_structure": "a calculated one from the Alexandria database"}, "ground_state": {"method": "r²SCAN+rVV10", "program": "dft", "energy_above_hull_meV_per_atom": 181, "band_gap_eV": 0.0, "magnetic_order": "none"}, "notes_on_the_results": {"notes": ["The remaining notes are on the crystal's structure and ground state.", "Another structure of this formula, one from Alexandria in space group R3m, lies 119 meV per atom below the crystal.", "Another structure of this formula, one from the Materials Project in space group P6_3/mmc, lies 56 meV per atom below the crystal."]}, "run_times": {"this_property": ["HSE06 single point with band energies (4 atoms, 192 k-points, bands at 4 k-points): 19 s on 16 vCPUs (Intel Xeon).", "HSE06 single point (4 atoms, 192 k-points): 9 s on 16 vCPUs (AMD EPYC).", "Together these used 7.5 vCPU-minutes."]}}